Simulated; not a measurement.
{"formula": "Zr6TiBi2", "space_group": "P-62m", "property": "plasma frequency and Fermi velocity", "method": {"name": "r²SCAN", "program": "The DFT code and BoltzTraP2 26.3.1", "known_error": "In our tests on 28 metals, its plasma frequencies missed the measured ones by 13% in the median and were mostly too high, most of all in the magnets Fe and FeSn, at 1.7 and 2.6 times the measured."}, "notes": ["BoltzTraP2 interpolated the bands from 561 irreducible k-points. The sums over the Fermi surface are at 300 K, without spin–orbit coupling. The plasma frequency is Drude's, unscreened. All electrons are taken to have one mean free path λ, which isn't calculated. Correlations that make electrons heavier are left out."], "values": {"plasma_frequency_eV": 1.21, "rms_fermi_velocity_1e5_m_per_s": 1.77, "resistivity_times_mean_free_path_1e-16_ohm_m2": 68.5, "lowest_plasma_frequency_eV": 1.16, "highest_plasma_frequency_eV": 1.31, "resistivity_times_mean_free_path_along_best_axis_1e-16_ohm_m2": 58.8, "resistivity_times_mean_free_path_along_worst_axis_1e-16_ohm_m2": 74.7}, "structure": {"cell": {"a": 7.842, "c": 3.926}, "sites": [["Zr", "3f", 0.3948, 0, 0], ["Zr", "3g", 0.7596, 0, 0.5], ["Ti", "1a", 0, 0, 0], ["Bi", "2d", "1/3", "2/3", 0.5]], "relaxed_in": "r²SCAN", "starting_structure": "a calculated one from the Open Quantum Materials Database"}, "ground_state": {"method": "r²SCAN", "program": "dft", "energy_above_hull_meV_per_atom": 0, "magnetic_order": "none"}, "notes_on_the_results": {"notes": ["The plasma frequency is 1.16 eV in the ab plane and 1.31 along c, with a root mean square of 1.21. On their own k-mesh, these sums have 0.41 states per eV and atom at the Fermi level.", "The resistivity times λ is 74.7 × 10⁻¹⁶ Ω m² in the ab plane and 58.8 along c, with a harmonic mean of 68.5."]}, "run_times": {"this_property": ["r²SCAN single point with band energies (9 atoms, 250 k-points, bands at 49 k-points): 21 s on 4 vCPUs (AMD EPYC).", "r²SCAN single point with band energies, 6 runs (9 atoms, 250 k-points): from 14 s (bands at 108 k-points) to 30 s (bands at 561 k-points) on 16 vCPUs (AMD EPYC), summing to 2.1 min.", "BoltzTraP2, band interpolation and Boltzmann transport, 4 runs (9 atoms, 6 bands): from 4 s (49 irreducible k-points) to 7 s (561 irreducible k-points) on 4 vCPUs (AMD EPYC), summing to 19 s.", "Together these used 37 vCPU-minutes."]}}